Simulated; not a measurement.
{"material": "amorphous Ga₀.₉Al₀.₁O₀.₉₁N₀.₃₉ on Si", "family": "amorphous insulators on silicon, germanium and other cubic channels", "design": {"channel": "Si", "host": "Ga", "guest": "Al", "share": 0.1, "nitrogen": 0.3}, "what": "one periodic stack of amorphous Ga₀.₉Al₀.₁O₀.₉₁N₀.₃₉ and Si(001), with two interfaces", "formula": "Al6Ga57N29O67Si88", "method": "A stack is periodic, with two abrupt interfaces on Si(001), and has no native oxide, interlayer, hydrogen or fixed charge. The insulator has just enough extra anions to take the electrons of the faces' cut bonds. The insulator was melted and quenched between the faces by the learned potential PET-MAD, with every mass set to 25 u, under restraints that keep the channel whole, its back bonds free of anions, the anions apart and the film unpolarised. Then r²SCAN relaxed it for up to about eight steps at one k-point, with the channel's inner planes held, and lined up the two sides by the potentials at their atoms. The insulator's edges are medians over 6 cells of the glass alone, which PET-MAD quenched and r²SCAN relaxed. They are from PBE0 with 1/ε∞ of exact exchange, in one snapshot of PET-MAD's zero-point and 300 K vibrations. The channel's edges are HSE06's at r²SCAN's lattice, with the valence edge raised as spin–orbit coupling raises r²SCAN's. The code is our DFT code, but for the channel's lattice and spin–orbit shift and the glass's ε∞, which are VASP's.", "check_against_measurements": {"summary": "This method failed its check, against internal photoemission from one group on 12 channels and photoemission from seven groups on silicon. Between channels, a change in the insulator's conduction edge over the channel's valence edge was 0.68 eV off (root mean square), where 0.5 was allowed and predicting no change gives 0.70. A change of insulator was 0.69 eV off for electrons, against 0.64, and 0.87 for holes, against 0.92. Without silica, both were about twice as far off as predicting no change. Against internal photoemission, the conduction edges of insulators other than silica lay 0.5 eV too low on silicon, on average, and 0.5 eV too high on germanium. Barriers for holes were 0.7 eV too high on average, and Al₂O₃'s and HfO₂'s on silicon 0.9 to 2.3 eV too high. Nine of the alloy channels weren't compared, SiGe among them. The channel's gap, which the barrier for electrons subtracts, is unchecked, as are the density, the permittivity and the bonds.", "properties": {}}, "caveats": ["The potential feels no long-range field, and it sets where the ions near the interface end up, and so the interface's dipole. Melting eight pairs again in r²SCAN moved their mean barriers by up to 0.7 eV, and the standard errors leave that out.", "A stack has a gap if r²SCAN gives it over 0.3 eV at its one k-point. The others are averaged in, and the mean is unsound if they are the majority.", "By our own rule, a cell is partly crystallised if its cations' strongest Bragg peak is over half a perfect crystal's. Glassy ones have 0.15 to 0.4 of it, and some lie between.", "The hybrid's gaps of these glasses can miss those of real films by about 2 eV either way. Silica's is 9.9 eV against a measured 8.9 (Afanas'ev and Stesmans, 2000)."], "this_stack": {"electron_barrier_ev": null, "hole_barrier_ev": null, "r2scan_gap_at_one_k_point_ev": 0.049}, "mean_of_all_stacks": {"electron_barrier_ev": null, "hole_barrier_ev": null, "percent_with_a_gap": 0.0}, "partly_crystallised": false, "strongest_bragg_peak_of_the_cations": 0.253, "mean_atom_of_the_channel_faces": {"bonds_to_insulator_anions": 2.062, "bonds_to_insulator_cations": 0.188, "bonds_along_the_face": 0.0, "share_with_under_four_bonds": 0.0}, "largest_force_left_ev_angstrom": 0.217, "quench_ps": 14.1, "structure_from_learned_potential": {"lattice_angstrom": [[10.88, 0.0, 0.0], [0.0, 10.88, 0.0], [0.0, 0.0, 33.621]], "sites_fractional": [["Si", 0.9616, 0.971, 0.4092], ["Si", 0.2786, 0.2766, 0.4196], ["Si", 0.0369, 0.5348, 0.4077], ["Si", 0.2597, 0.7239, 0.4043], ["Si", 0.5147, 0.0367, 0.4048], ["Si", 0.7414, 0.2248, 0.4027], ["Si", 0.4956, 0.4761, 0.4074], ["Si", 0.7517, 0.7701, 0.399], ["Si", 0.1337, 0.3717, 0.3706], ["Si", 0.3686, 0.1401, 0.3654], ["Si", 0.1322, 0.8773, 0.3709], ["Si", 0.3849, 0.612, 0.3622], ["Si", 0.6395, 0.3779, 0.3654], ["Si", 0.8787, 0.1155, 0.3624], ["Si", 0.6162, 0.8862, 0.3612], ["Si", 0.8825, 0.6288, 0.3655], ["Si", 0.0053, 0.252, 0.3264], ["Si", 0.2509, 0.0031, 0.3264], ["Si", 0.0066, 0.7561, 0.3254], ["Si", 0.2485, 0.4931, 0.3244], ["Si", 0.5034, 0.2548, 0.3249], ["Si", 0.7494, 0.0008, 0.3216], ["Si", 0.4996, 0.7495, 0.3232], ["Si", 0.7577, 0.5043, 0.3244], ["Si", 0.125, 0.125, 0.2831], ["Si", 0.375, 0.375, 0.2831], ["Si", 0.125, 0.625, 0.2831], ["Si", 0.375, 0.875, 0.2831], ["Si", 0.625, 0.125, 0.2831], ["Si", 0.875, 0.375, 0.2831], ["Si", 0.625, 0.625, 0.2831], ["Si", 0.875, 0.875, 0.2831], ["Si", 0.0, 0.0, 0.2427], ["Si", 0.25, 0.25, 0.2427], ["Si", 0.0, 0.5, 0.2427], ["Si", 0.25, 0.75, 0.2427], ["Si", 0.5, 0.0, 0.2427], ["Si", 0.75, 0.25, 0.2427], ["Si", 0.5, 0.5, 0.2427], ["Si", 0.75, 0.75, 0.2427], ["Si", 0.125, 0.375, 0.2022], ["Si", 0.375, 0.125, 0.2022], ["Si", 0.125, 0.875, 0.2022], ["Si", 0.375, 0.625, 0.2022], ["Si", 0.625, 0.375, 0.2022], ["Si", 0.875, 0.125, 0.2022], ["Si", 0.625, 0.875, 0.2022], ["Si", 0.875, 0.625, 0.2022], ["Si", 0.0, 0.25, 0.1618], ["Si", 0.25, 0.0, 0.1618], ["Si", 0.0, 0.75, 0.1618], ["Si", 0.25, 0.5, 0.1618], ["Si", 0.5, 0.25, 0.1618], ["Si", 0.75, 0.0, 0.1618], ["Si", 0.5, 0.75, 0.1618], ["Si", 0.75, 0.5, 0.1618], ["Si", 0.125, 0.125, 0.1213], ["Si", 0.375, 0.375, 0.1213], ["Si", 0.125, 0.625, 0.1213], ["Si", 0.375, 0.875, 0.1213], ["Si", 0.625, 0.125, 0.1213], ["Si", 0.875, 0.375, 0.1213], ["Si", 0.625, 0.625, 0.1213], ["Si", 0.875, 0.875, 0.1213], ["Si", 0.998, 0.9999, 0.0816], ["Si", 0.2547, 0.2483, 0.0802], ["Si", 0.9969, 0.5007, 0.0791], ["Si", 0.2571, 0.7452, 0.0807], ["Si", 0.5029, 0.9942, 0.0785], ["Si", 0.7513, 0.2521, 0.0817], ["Si", 0.5022, 0.4975, 0.0795], ["Si", 0.7502, 0.7487, 0.0778], ["Si", 0.13, 0.3761, 0.0408], ["Si", 0.3795, 0.1228, 0.0383], ["Si", 0.1258, 0.8713, 0.044], ["Si", 0.3837, 0.6242, 0.0374], ["Si", 0.6286, 0.3705, 0.0394], ["Si", 0.8748, 0.1288, 0.0419], ["Si", 0.6261, 0.8699, 0.0345], ["Si", 0.8708, 0.6206, 0.035], ["Si", 0.0191, 0.2351, 0.0026], ["Si", 0.2245, 0.0135, 0.0032], ["Si", 0.0277, 0.7331, 0.0016], ["Si", 0.2374, 0.5168, 0.999], ["Si", 0.5229, 0.2328, 0.9972], ["Si", 0.7369, 0.0274, 0.9991], ["Si", 0.5144, 0.7256, 0.9898], ["Si", 0.7188, 0.5113, 0.9931], ["Ga", 0.4189, 0.0714, 0.6464], ["O", 0.7479, 0.1653, 0.701], ["N", 0.6506, 0.5645, 0.5521], ["Ga", 0.5056, 0.9751, 0.852], ["Ga", 0.1986, 0.5495, 0.6465], ["Ga", 0.818, 0.3579, 0.8153], ["O", 0.7763, 0.8244, 0.5677], ["Ga", 0.1226, 0.8397, 0.6499], ["O", 0.4285, 0.9064, 0.6454], ["O", 0.4945, 0.0952, 0.54], ["N", 0.7163, 0.0635, 0.5104], ["Ga", 0.7945, 0.9879, 0.5546], ["O", 0.1887, 0.4981, 0.8523], ["Al", 0.5129, 0.7155, 0.4542], ["O", 0.6339, 0.1235, 0.4141], ["O", 0.6366, 0.9498, 0.6956], ["O", 0.4182, 0.3723, 0.8097], ["N", 0.5353, 0.7972, 0.5043], ["Ga", 0.9994, 0.1407, 0.8599], ["Ga", 0.6661, 0.0629, 0.9281], ["O", 0.3039, 0.8424, 0.5635], ["N", 0.9856, 0.2506, 0.5046], ["O", 0.5509, 0.1765, 0.6507], ["Al", 0.1983, 0.6664, 0.8485], ["Ga", 0.0289, 0.2129, 0.5573], ["O", 0.6489, 0.4399, 0.6252], ["O", 0.754, 0.4479, 0.9473], ["Al", 0.9558, 0.6382, 0.7961], ["N", 0.9296, 0.3017, 0.8696], ["O", 0.8577, 0.8631, 0.4163], ["Ga", 0.4455, 0.5603, 0.6818], ["Ga", 0.8383, 0.7937, 0.6273], ["O", 0.7582, 0.4374, 0.762], ["Ga", 0.6216, 0.7812, 0.6868], ["O", 0.9302, 0.4948, 0.818], ["O", 0.6348, 0.0322, 0.8787], ["N", 0.5659, 0.5978, 0.8029], ["O", 0.2413, 0.7136, 0.6371], ["Ga", 0.3717, 0.7932, 0.6116], ["N", 0.2864, 0.2247, 0.9072], ["O", 0.5092, 0.744, 0.5825], ["O", 0.9789, 0.4998, 0.4499], ["Ga", 0.3588, 0.4645, 0.4862], ["Ga", 0.1935, 0.2573, 0.6318], ["N", 0.8096, 0.2588, 0.4456], ["O", 0.6596, 0.7217, 0.4337], ["O", 0.3071, 0.141, 0.6139], ["O", 0.4455, 0.785, 0.9509], ["Ga", 0.8388, 0.7916, 0.7514], ["Ga", 0.9334, 0.0738, 0.7718], ["Ga", 0.8717, 0.6648, 0.8984], ["Ga", 0.7848, 0.3022, 0.7308], ["O", 0.6978, 0.2695, 0.5696], ["O", 0.4058, 0.0569, 0.7024], ["Ga", 0.8964, 0.3804, 0.9223], ["Ga", 0.3042, 0.13, 0.8622], ["O", 0.8678, 0.956, 0.7355], ["N", 0.2524, 0.3495, 0.4667], ["Ga", 0.138, 0.5993, 0.9313], ["O", 0.4738, 0.327, 0.9639], ["O", 0.3516, 0.9572, 0.8784], ["O", 0.2021, 0.9134, 0.4969], ["O", 0.1594, 0.1753, 0.8348], ["O", 0.7873, 0.4408, 0.5073], ["N", 0.7015, 0.6826, 0.6452], ["Ga", 0.3695, 0.8724, 0.7055], ["Ga", 0.3214, 0.8512, 0.9214], ["N", 0.1237, 0.1269, 0.9884], ["Ga", 0.774, 0.4389, 0.5633], ["N", 0.9892, 0.5392, 0.9075], ["N", 0.1368, 0.6313, 0.9857], ["N", 0.7115, 0.6402, 0.8837], ["O", 0.5684, 0.2124, 0.7532], ["Ga", 0.1754, 0.1315, 0.9357], ["O", 0.4092, 0.3543, 0.4112], ["O", 0.4342, 0.5535, 0.6252], ["Ga", 0.6171, 0.5496, 0.9189], ["O", 0.4395, 0.1188, 0.8282], ["O", 0.9757, 0.0288, 0.4533], ["Ga", 0.1553, 0.2252, 0.4889], ["Ga", 0.9013, 0.3748, 0.4731], ["Ga", 0.9421, 0.9343, 0.9312], ["O", 0.9186, 0.8251, 0.8886], ["Ga", 0.3578, 0.1772, 0.5602], ["O", 0.3594, 0.7592, 0.4399], ["Ga", 0.5563, 0.9764, 0.4968], ["N", 0.9828, 0.7409, 0.6522], ["O", 0.0625, 0.7212, 0.8275], ["Al", 0.5412, 0.4514, 0.8364], ["O", 0.2939, 0.5092, 0.6935], ["O", 0.9685, 0.2988, 0.9624], ["O", 0.6693, 0.3608, 0.8379], ["O", 0.2532, 0.9669, 0.9559], ["O", 0.0484, 0.0534, 0.9066], ["Ga", 0.2914, 0.9904, 0.4604], ["O", 0.693, 0.7181, 0.7329], ["O", 0.0831, 0.1207, 0.7473], ["Ga", 0.9519, 0.3794, 0.6404], ["Ga", 0.3627, 0.4684, 0.58], ["N", 0.8254, 0.7556, 0.8075], ["N", 0.4592, 0.003, 0.4515], ["O", 0.9489, 0.052, 0.5598], ["O", 0.5462, 0.3234, 0.5024], ["Ga", 0.9885, 0.6264, 0.6935], ["O", 0.5872, 0.5018, 0.7049], ["O", 0.4436, 0.3166, 0.5801], ["O", 0.1206, 0.9488, 0.6056], ["Ga", 0.6536, 0.736, 0.5417], ["Ga", 0.0306, 0.4418, 0.8593], ["Ga", 0.6765, 0.7101, 0.8339], ["O", 0.902, 0.4584, 0.5958], ["Ga", 0.2327, 0.0975, 0.7175], ["N", 0.5037, 0.5387, 0.4579], ["Ga", 0.9821, 0.0491, 0.6159], ["O", 0.3905, 0.8472, 0.7584], ["O", 0.541, 0.8263, 0.8299], ["O", 0.3117, 0.6422, 0.8115], ["N", 0.6078, 0.6083, 0.9727], ["O", 0.2655, 0.4789, 0.9496], ["N", 0.6194, 0.1222, 0.9784], ["N", 0.9437, 0.0237, 0.8237], ["N", 0.3501, 0.5597, 0.5334], ["O", 0.217, 0.1373, 0.4427], ["N", 0.1606, 0.3987, 0.769], ["O", 0.2075, 0.9302, 0.6917], ["Al", 0.6173, 0.2043, 0.5277], ["Ga", 0.5868, 0.2897, 0.6119], ["Ga", 0.2757, 0.4705, 0.8026], ["Ga", 0.3954, 0.7275, 0.5338], ["O", 0.2267, 0.4183, 0.6106], ["Ga", 0.1726, 0.3993, 0.714], ["O", 0.9881, 0.7989, 0.9603], ["Ga", 0.5903, 0.6016, 0.6047], ["O", 0.1489, 0.6319, 0.4193], ["Ga", 0.1873, 0.9644, 0.5491], ["Ga", 0.7985, 0.0086, 0.6868], ["Ga", 0.8637, 0.1286, 0.4781], ["Ga", 0.722, 0.516, 0.6685], ["Ga", 0.1596, 0.2309, 0.783], ["O", 0.2255, 0.7179, 0.8985], ["O", 0.309, 0.1755, 0.7624], ["Ga", 0.6191, 0.474, 0.499], ["O", 0.489, 0.4652, 0.8898], ["O", 0.8311, 0.3945, 0.6825], ["N", 0.8396, 0.9726, 0.6342], ["Ga", 0.6482, 0.5613, 0.7552], ["N", 0.8007, 0.9932, 0.9536], ["O", 0.213, 0.247, 0.6866], ["N", 0.027, 0.226, 0.6161], ["O", 0.4603, 0.7268, 0.6909], ["Al", 0.4464, 0.2197, 0.7862], ["Ga", 0.3733, 0.3651, 0.9227], ["N", 0.1985, 0.1469, 0.5407], ["Ga", 0.4475, 0.7332, 0.7925], ["O", 0.8702, 0.2373, 0.775], ["Ga", 0.5773, 0.119, 0.7088], ["Ga", 0.9344, 0.8616, 0.8355], ["N", 0.0635, 0.4764, 0.6743], ["N", 0.9637, 0.6726, 0.7437]]}, "structure_after_r2scan": {"lattice_angstrom": [[10.88, 0.0, 0.0], [0.0, 10.88, 0.0], [0.0, 0.0, 33.621]], "sites_fractional": [["Si", 0.9554, 0.9737, 0.4107], ["Si", 0.2736, 0.2721, 0.4183], ["Si", 0.0306, 0.5319, 0.4084], ["Si", 0.2513, 0.723, 0.4043], ["Si", 0.5148, 0.0341, 0.4045], ["Si", 0.7375, 0.2268, 0.4037], ["Si", 0.4873, 0.4796, 0.4074], ["Si", 0.7463, 0.7716, 0.401], ["Si", 0.1279, 0.3708, 0.37], ["Si", 0.3675, 0.1378, 0.3656], ["Si", 0.1259, 0.8793, 0.3724], ["Si", 0.3803, 0.616, 0.3621], ["Si", 0.6353, 0.3802, 0.3665], ["Si", 0.8759, 0.1185, 0.3636], ["Si", 0.6143, 0.8857, 0.3612], ["Si", 0.8775, 0.6296, 0.3665], ["Si", 0.0031, 0.2501, 0.3259], ["Si", 0.2481, 0.0013, 0.3268], ["Si", 0.0038, 0.7549, 0.3263], ["Si", 0.2472, 0.4922, 0.3247], ["Si", 0.5029, 0.2548, 0.3254], ["Si", 0.7497, 0.001, 0.3223], ["Si", 0.4988, 0.7492, 0.323], ["Si", 0.7558, 0.5035, 0.3248], ["Si", 0.125, 0.125, 0.2831], ["Si", 0.375, 0.375, 0.2831], ["Si", 0.125, 0.625, 0.2831], ["Si", 0.375, 0.875, 0.2831], ["Si", 0.625, 0.125, 0.2831], ["Si", 0.875, 0.375, 0.2831], ["Si", 0.625, 0.625, 0.2831], ["Si", 0.875, 0.875, 0.2831], ["Si", 0.0, 0.0, 0.2427], ["Si", 0.25, 0.25, 0.2427], ["Si", 0.0, 0.5, 0.2427], ["Si", 0.25, 0.75, 0.2427], ["Si", 0.5, 0.0, 0.2427], ["Si", 0.75, 0.25, 0.2427], ["Si", 0.5, 0.5, 0.2427], ["Si", 0.75, 0.75, 0.2427], ["Si", 0.125, 0.375, 0.2022], ["Si", 0.375, 0.125, 0.2022], ["Si", 0.125, 0.875, 0.2022], ["Si", 0.375, 0.625, 0.2022], ["Si", 0.625, 0.375, 0.2022], ["Si", 0.875, 0.125, 0.2022], ["Si", 0.625, 0.875, 0.2022], ["Si", 0.875, 0.625, 0.2022], ["Si", 0.0, 0.25, 0.1618], ["Si", 0.25, 0.0, 0.1618], ["Si", 0.0, 0.75, 0.1618], ["Si", 0.25, 0.5, 0.1618], ["Si", 0.5, 0.25, 0.1618], ["Si", 0.75, 0.0, 0.1618], ["Si", 0.5, 0.75, 0.1618], ["Si", 0.75, 0.5, 0.1618], ["Si", 0.125, 0.125, 0.1213], ["Si", 0.375, 0.375, 0.1213], ["Si", 0.125, 0.625, 0.1213], ["Si", 0.375, 0.875, 0.1213], ["Si", 0.625, 0.125, 0.1213], ["Si", 0.875, 0.375, 0.1213], ["Si", 0.625, 0.625, 0.1213], ["Si", 0.875, 0.875, 0.1213], ["Si", 0.9963, 0.0016, 0.0815], ["Si", 0.2527, 0.2488, 0.0802], ["Si", 0.9962, 0.501, 0.0796], ["Si", 0.2524, 0.748, 0.0803], ["Si", 0.5013, 0.9955, 0.0786], ["Si", 0.7496, 0.2535, 0.082], ["Si", 0.4998, 0.4998, 0.0798], ["Si", 0.7477, 0.7497, 0.0781], ["Si", 0.1277, 0.3773, 0.0406], ["Si", 0.3748, 0.1213, 0.0382], ["Si", 0.1176, 0.8702, 0.0425], ["Si", 0.3791, 0.6264, 0.0375], ["Si", 0.624, 0.3704, 0.04], ["Si", 0.8722, 0.1309, 0.0418], ["Si", 0.6236, 0.8712, 0.0343], ["Si", 0.866, 0.6181, 0.0359], ["Si", 0.0159, 0.2372, 0.0026], ["Si", 0.2194, 0.013, 0.003], ["Si", 0.0155, 0.7301, 0.0008], ["Si", 0.2315, 0.521, 0.9995], ["Si", 0.5175, 0.2328, 0.9984], ["Si", 0.734, 0.0288, 0.9999], ["Si", 0.5097, 0.7273, 0.9907], ["Si", 0.7134, 0.5104, 0.9943], ["Ga", 0.3938, 0.0649, 0.6443], ["O", 0.7218, 0.1583, 0.6997], ["N", 0.6205, 0.5646, 0.5539], ["Ga", 0.4989, 0.9805, 0.8524], ["Ga", 0.1819, 0.5485, 0.6465], ["Ga", 0.8052, 0.3572, 0.8161], ["O", 0.7628, 0.8168, 0.5674], ["Ga", 0.1018, 0.8444, 0.6533], ["O", 0.3792, 0.9014, 0.6463], ["O", 0.4775, 0.1015, 0.5406], ["N", 0.7056, 0.0649, 0.5155], ["Ga", 0.7758, 0.9883, 0.5634], ["O", 0.1769, 0.5019, 0.8512], ["Al", 0.5047, 0.7183, 0.4559], ["O", 0.6318, 0.1227, 0.4127], ["O", 0.6143, 0.9417, 0.692], ["O", 0.4083, 0.3758, 0.8098], ["N", 0.5103, 0.8021, 0.5059], ["Ga", 0.9908, 0.1425, 0.8598], ["Ga", 0.662, 0.0675, 0.9291], ["O", 0.2787, 0.8281, 0.5688], ["N", 0.974, 0.2519, 0.5052], ["O", 0.5253, 0.1719, 0.6473], ["Al", 0.1888, 0.67, 0.8481], ["Ga", 0.0157, 0.2067, 0.5572], ["O", 0.5673, 0.4486, 0.6371], ["O", 0.7499, 0.4484, 0.9485], ["Al", 0.9417, 0.6406, 0.7964], ["N", 0.9203, 0.3041, 0.8692], ["O", 0.8513, 0.866, 0.4177], ["Ga", 0.4425, 0.542, 0.6777], ["Ga", 0.8146, 0.7882, 0.6252], ["O", 0.7405, 0.434, 0.7646], ["Ga", 0.6039, 0.7703, 0.6877], ["O", 0.9182, 0.4956, 0.8174], ["O", 0.6255, 0.0407, 0.8796], ["N", 0.5577, 0.6004, 0.8062], ["O", 0.2109, 0.7145, 0.642], ["Ga", 0.3586, 0.768, 0.6138], ["N", 0.2764, 0.2293, 0.907], ["O", 0.5189, 0.7716, 0.5917], ["O", 0.9713, 0.4952, 0.4503], ["Ga", 0.3342, 0.4753, 0.4824], ["Ga", 0.1755, 0.264, 0.6308], ["N", 0.7963, 0.2591, 0.4484], ["O", 0.652, 0.7277, 0.4357], ["O", 0.2896, 0.1497, 0.6122], ["O", 0.4415, 0.7826, 0.9507], ["Ga", 0.8212, 0.7963, 0.7521], ["Ga", 0.9171, 0.0755, 0.771], ["Ga", 0.8672, 0.6751, 0.9052], ["Ga", 0.7429, 0.2929, 0.734], ["O", 0.6694, 0.2843, 0.5734], ["O", 0.3866, 0.0577, 0.7009], ["Ga", 0.8918, 0.3834, 0.9233], ["Ga", 0.2969, 0.133, 0.8625], ["O", 0.8486, 0.9589, 0.7341], ["N", 0.2434, 0.3422, 0.4657], ["Ga", 0.1334, 0.599, 0.9312], ["O", 0.4703, 0.3247, 0.9639], ["O", 0.3451, 0.9604, 0.8787], ["O", 0.2326, 0.8966, 0.5012], ["O", 0.1512, 0.1766, 0.8351], ["O", 0.7769, 0.4517, 0.5101], ["N", 0.6875, 0.6731, 0.6468], ["Ga", 0.3502, 0.8645, 0.7033], ["Ga", 0.3173, 0.8525, 0.922], ["N", 0.1186, 0.1263, 0.9887], ["Ga", 0.7502, 0.4471, 0.5649], ["N", 0.9825, 0.5413, 0.9078], ["N", 0.1302, 0.6341, 0.9852], ["N", 0.7076, 0.6484, 0.8873], ["O", 0.5551, 0.2197, 0.7501], ["Ga", 0.1654, 0.1364, 0.9359], ["O", 0.3971, 0.361, 0.4098], ["O", 0.3914, 0.585, 0.6166], ["Ga", 0.6105, 0.553, 0.9205], ["O", 0.4309, 0.1222, 0.8275], ["O", 0.9672, 0.0312, 0.4554], ["Ga", 0.141, 0.2194, 0.4874], ["Ga", 0.8864, 0.3774, 0.4753], ["Ga", 0.9356, 0.9348, 0.9314], ["O", 0.9103, 0.8315, 0.888], ["Ga", 0.3393, 0.1858, 0.5583], ["O", 0.3479, 0.7586, 0.4412], ["Ga", 0.548, 0.9787, 0.4988], ["N", 0.9551, 0.7539, 0.6552], ["O", 0.0522, 0.7231, 0.8269], ["Al", 0.5306, 0.4529, 0.8383], ["O", 0.2892, 0.4885, 0.6877], ["O", 0.9717, 0.2955, 0.9603], ["O", 0.6576, 0.361, 0.8399], ["O", 0.2467, 0.9669, 0.9556], ["O", 0.0416, 0.0544, 0.9062], ["Ga", 0.2925, 0.9853, 0.4591], ["O", 0.6733, 0.7228, 0.7358], ["O", 0.0678, 0.1272, 0.7483], ["Ga", 0.9298, 0.3738, 0.6448], ["Ga", 0.3276, 0.4871, 0.5734], ["N", 0.8139, 0.7588, 0.8082], ["N", 0.4595, 0.0015, 0.451], ["O", 0.9357, 0.0504, 0.561], ["O", 0.5447, 0.3203, 0.5009], ["Ga", 0.9683, 0.6302, 0.6937], ["O", 0.5784, 0.5041, 0.7087], ["O", 0.4122, 0.3339, 0.576], ["O", 0.1046, 0.9559, 0.6098], ["Ga", 0.6179, 0.7431, 0.5461], ["Ga", 0.0177, 0.4474, 0.8592], ["Ga", 0.6691, 0.7126, 0.8369], ["O", 0.8302, 0.4676, 0.6119], ["Ga", 0.215, 0.0968, 0.7178], ["N", 0.4917, 0.5411, 0.4577], ["Ga", 0.9645, 0.0535, 0.6176], ["O", 0.392, 0.8383, 0.7547], ["O", 0.534, 0.8322, 0.83], ["O", 0.3021, 0.647, 0.8108], ["N", 0.6037, 0.6088, 0.9744], ["O", 0.2607, 0.4807, 0.9503], ["N", 0.6164, 0.1234, 0.9797], ["N", 0.9354, 0.0254, 0.8231], ["N", 0.3149, 0.5793, 0.5266], ["O", 0.2108, 0.1279, 0.4432], ["N", 0.1531, 0.4007, 0.7685], ["O", 0.1847, 0.929, 0.697], ["Al", 0.6058, 0.2059, 0.5301], ["Ga", 0.5459, 0.2994, 0.6119], ["Ga", 0.2657, 0.475, 0.8024], ["Ga", 0.3354, 0.7573, 0.5214], ["O", 0.199, 0.4256, 0.6071], ["Ga", 0.1593, 0.3981, 0.7134], ["O", 0.9612, 0.7824, 0.9579], ["Ga", 0.5673, 0.6097, 0.6064], ["O", 0.1454, 0.6263, 0.4203], ["Ga", 0.1787, 0.9622, 0.5551], ["Ga", 0.7742, 0.0043, 0.6841], ["Ga", 0.851, 0.1284, 0.4812], ["Ga", 0.7086, 0.5049, 0.6664], ["Ga", 0.1504, 0.2331, 0.7835], ["O", 0.2185, 0.7206, 0.898], ["O", 0.2984, 0.1774, 0.7617], ["Ga", 0.6014, 0.4756, 0.5006], ["O", 0.4811, 0.4686, 0.8912], ["O", 0.8064, 0.3809, 0.6857], ["N", 0.8132, 0.9743, 0.6294], ["Ga", 0.6371, 0.5631, 0.7577], ["N", 0.7973, 0.9974, 0.9539], ["O", 0.1888, 0.2445, 0.6857], ["N", 0.0069, 0.2325, 0.6159], ["O", 0.4431, 0.7132, 0.6851], ["Al", 0.4357, 0.2244, 0.7856], ["Ga", 0.3676, 0.3658, 0.924], ["N", 0.182, 0.1386, 0.5395], ["Ga", 0.4423, 0.7354, 0.7933], ["O", 0.8412, 0.2305, 0.7757], ["Ga", 0.5532, 0.1161, 0.7058], ["Ga", 0.9271, 0.8633, 0.8352], ["N", 0.0452, 0.479, 0.6752], ["N", 0.9448, 0.6755, 0.744]]}, "definitions": "The barrier for holes is the channel's valence edge less the insulator's, and that for electrons is the insulator's conduction edge less the channel's. By our own rule, the glass's valence edge passes over one filled level for every 20 anions, which in oxides usually puts it 0.2 to 0.7 eV under the highest, and with nitrogen can put it further. Its conduction edge passes over up to as many empty levels that are spread over fewer than ten atoms.", "notes_on_the_results": {"why_null": "Most of this design's stacks have no gap, so charge can cross their interfaces and pin the line-up. The mean barriers are left null, as are those of each stack with no gap."}, "run_times": ["r²SCAN and HSE06 on the channel's crystal in our DFT code (8 atoms): 26 s on 16 vCPUs (Intel Xeon).", "melt, quench and vibrations of the glass with PET-MAD, 6 runs (129 atoms): 1,239 to 4,733 s each on 4 vCPUs (AMD EPYC, Intel Xeon).", "r²SCAN relaxation of the glass in our DFT code, 6 runs (129 atoms): 116 to 1,002 s each on 16 vCPUs (AMD EPYC, Intel Xeon).", "levels of the glass in our DFT code, once with HSE06 and twice with dielectric-dependent PBE0, 6 runs (129 atoms): 725 to 1,958 s each on 16 vCPUs (AMD EPYC, Intel Xeon).", "melt and quench of the insulator on the channel with PET-MAD, 10 runs (247 atoms): 1,056 to 2,145 s each on 16 vCPUs (AMD EPYC).", "r²SCAN relaxation of the stack in our DFT code, 10 runs (247 atoms): 146 to 595 s each on 16 vCPUs (AMD EPYC, Intel Xeon)."]}